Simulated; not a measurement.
{"formula": "Li3GaGeO5", "space_group": "Pna2_1", "property": "orbital make-up of the electronic states", "method": {"name": "r²SCAN, with Löwdin's projections of the states", "program": "our DFT code", "known_error": "In our tests on 61 crystals, our DFT code and VASP agreed within 0.05 eV on a centre and 1 point on a share nine times in ten, but another choice of orbitals often changes a share by 10 to 60% of itself, and typically moves a centre by 0.1 eV, or by 0.3 for an early metal's d and 0.7 for a metal's p."}, "notes": ["Our DFT code projects the states on free atoms' orbitals, made orthogonal by Löwdin's method, and our own script averages over energy, so counts and shares are approximate.", "A shell's centre is the mean energy of the middle 80% of its filled states, over all its element's atoms, and its marks are the means around their 10% and 90% points. Its count includes its share of the bonds, so a formally empty shell has one too.", "What a shell has below the lowest energy that is counted, as in the 2s bands of N, O and F, is left out, so its count can be short.", "Energies are from the valence-band top, and states are counted down to −12 eV, or −17 for Ga 4s and Ge 4s. A shell may have gaps between its marks, so its centre is a mean and needn't be a level. Weight in a distant band can pull a mark far out, and the centre too.", "The shares of the highest filled and the lowest empty state are means over any states that are degenerate with them. Those within 0.3 eV can differ, since a flatter band nearby can outweigh that state.", "The remaining notes are on the crystal's structure and ground state.", "The gap in r²SCAN is typically 20 to 30% too narrow, by our tests."], "caution": "Some of these results are doubtful; see the notes after them.", "values": {"filled_shells": {"Ga 4s": {"electrons_per_atom": 0.5, "centre_eV": -5.47, "lower_mark_eV": -6.9, "upper_mark_eV": -3.6}, "Ga 4p": {"electrons_per_atom": 0.8, "centre_eV": -3.3, "lower_mark_eV": -5.2, "upper_mark_eV": -1.8}, "Ge 4s": {"electrons_per_atom": 0.6, "centre_eV": -6.79, "lower_mark_eV": -14.3, "upper_mark_eV": -4.6}, "Ge 4p": {"electrons_per_atom": 1.0, "centre_eV": -3.24, "lower_mark_eV": -4.7, "upper_mark_eV": -1.7}, "O 2p": {"electrons_per_atom": 5.1, "centre_eV": -1.8, "lower_mark_eV": -4.7, "upper_mark_eV": -0.3}}, "shares_within_0.3_eV_of_the_valence_band_top_percent": {"O 2p": 97, "the rest": 2}, "shares_within_0.3_eV_of_the_conduction_band_bottom_percent": {"Ga 4s": 17, "O 2p": 15, "Ge 4s": 6, "Ga 4p": 1, "Ge 4p": 1, "the rest": 62}, "shares_of_the_highest_filled_state_percent": {"O 2p": 98, "the rest": 2}, "shares_of_the_lowest_empty_state_percent": {"Ga 4s": 16, "O 2p": 12, "Ge 4s": 5, "the rest": 66}}, "structure": {"cell": {"a": 5.448, "b": 15.779, "c": 4.932}, "sites": [["Li", "4a", 0.161, 0.0045, 0], ["Li", "4a", 0.1705, 0.1969, 0.0028], ["Li", "4a", 0.1758, 0.5967, 0.0028], ["Ga", "4a", 0.1699, 0.7993, 0.0033], ["Ge", "4a", 0.1608, 0.4035, 0.9977], ["O", "4a", 0.1416, 0.6021, 0.3948], ["O", "4a", 0.1531, 0.2052, 0.4007], ["O", "4a", 0.1795, 0.9919, 0.3932], ["O", "4a", 0.1792, 0.3946, 0.3606], ["O", "4a", 0.183, 0.8089, 0.3808]], "relaxed_in": "r²SCAN", "starting_structure": "a calculated one from the Materials Project"}, "ground_state": {"method": "r²SCAN", "program": "our DFT code", "energy_above_hull_meV_per_atom": 0, "magnetic_order": "none"}, "notes_on_the_results": {"notes": ["The rest of the states lies in shells that aren't named, such as most elements' outer s, or in no orbital, as between the atoms. At the conduction-band bottom it is so large that the named shells are a poor description. Most metals' empty p shells aren't projected on, so their neighbours' counts and shares take in part of that weight."]}, "run_times": {"this_property": ["Our DFT code, r²SCAN single point with density of states (40 atoms, 75 k-points, 440-point k-mesh for the density of states): 1.7 min on 16 vCPUs (AMD EPYC)."]}}